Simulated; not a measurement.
{"series": "A molecule breaks one of a surface atom's bonds (the proton's relay: none; the surface: diamond(111), with one H on each top C atom; the site: 1; the bond: to H; the atom's end groups: H; the atom's bonds to the solid: 3)", "what_changes": "the etchant", "about": "These values are gathered from the members' own records, and the series may have further members that aren't given here. A pair of members is compared in the methods that have both. The methods disagree on it if two put it in opposite orders, each by more than any stated margin, and it's otherwise too close to tell if one is within that margin. Signs are counted likewise. A percentage is null where the mean size is within the margin. Agreement between methods doesn't show that they're right.", "quantities": [{"quantity": "the barrier from the lowest earlier minimum on the surface to the saddle, in eV", "methods_and_checks": ["Plane-wave PAW DFT on slabs in VASP 6.6.1, with no zero-point terms. A learned potential proposed the structures, r²SCAN+rVV10 converged them, and any other method is a single point on those. Where 17 saddles from the same search were set against experiments, mostly for small molecules on silicon and metals, r²SCAN+rVV10's energy from the gas was off by 0.38 eV on average (70% of their mean size), and too low in 16. Against seven measured activation energies of eliminations from silanes, halodisilanes and germanes in the gas, r²SCAN+rVV10 with zero-point terms was off by 0.18 eV on average (8%), and missed our mark on the changes between like reactions (0.28 eV off, or about 100% of their mean size). On those molecules ωB97M-V (7%) and CCSD(T) (5%) met our marks. The highest step of one atom's removal didn't predict the measured activation energies of eight whole etches of Si and SiO₂, and missed our mark. Three of those, all by halogens or their atoms, had a stage for which no path to a stable product was found, and the other five were off by 0.8 eV on average (about 80%). These checks, and any counts of repeated searches, are from calculations in our DFT code, another code. The quickest 26 of 28 steps that were searched afresh in both codes had the same sort of outcome, though in one a search found only a part of the path. Their r²SCAN+rVV10 barriers and other energies differed by a mean 0.018 eV (under 2%), and by at most 0.05 eV but for two reaction energies (0.13 and 0.28 eV), whose searches probably found different products. The other 2 weren't compared. RPBE has no dispersion term, so can put a state that dispersion binds, as it does a large adsorbed molecule, far too high. The methods' agreement is therefore also counted without it. A value “on a cluster” is a hybrid's on the slab, corrected to the named method on a cluster that is cut from it, and so isn't independent of that hybrid's."], "members": [{"member": "HCl", "note": "Its own record lists a doubt. Its saddle is very loose, or another motion's.", "r²SCAN+rVV10": 2.84, "CCSD(T) on a cluster": 3.51, "HSE06-D3(BJ)": 3.12, "rev-vdW-DF2": 2.66, "RPBE": 2.74, "ωB97M-V on a cluster": 3.23}, {"member": "HF", "r²SCAN+rVV10": 3.48, "CCSD(T) on a cluster": 4.14, "HSE06-D3(BJ)": 3.84, "rev-vdW-DF2": 3.25, "RPBE": 3.4, "ωB97M-V on a cluster": 3.84}], "agreement": {"margin": 0.03, "all methods but CCSD(T) on a cluster and RPBE and ωB97M-V on a cluster": {"on_each_member's_sign": {"agree": 2, "disagree": 0}, "on_each_pair's_order": {"agree": 1, "disagree": 0}}, "all methods": {"on_each_member's_sign": {"agree": 2, "disagree": 0}, "on_each_pair's_order": {"agree": 1, "disagree": 0}}, "HSE06-D3(BJ) against r²SCAN+rVV10": {"on_each_member's_sign": {"agree": 2, "disagree": 0}, "on_each_pair's_order": {"agree": 1, "disagree": 0}, "mean_difference": 0.32, "mean_absolute_difference_as_percent_of_the_mean_size": 10.1, "mean_absolute_difference_in_changes_between_members_as_percent_of_their_mean_size": 12.5}, "rev-vdW-DF2 against r²SCAN+rVV10": {"on_each_member's_sign": {"agree": 2, "disagree": 0}, "on_each_pair's_order": {"agree": 1, "disagree": 0}, "mean_difference": -0.205, "mean_absolute_difference_as_percent_of_the_mean_size": 6.5, "mean_absolute_difference_in_changes_between_members_as_percent_of_their_mean_size": 7.8}, "CCSD(T) on a cluster against r²SCAN+rVV10": {"on_each_member's_sign": {"agree": 2, "disagree": 0}, "on_each_pair's_order": {"agree": 1, "disagree": 0}, "mean_difference": 0.665, "mean_absolute_difference_as_percent_of_the_mean_size": 21.0, "mean_absolute_difference_in_changes_between_members_as_percent_of_their_mean_size": 1.6}, "RPBE against r²SCAN+rVV10": {"on_each_member's_sign": {"agree": 2, "disagree": 0}, "on_each_pair's_order": {"agree": 1, "disagree": 0}, "mean_difference": -0.09, "mean_absolute_difference_as_percent_of_the_mean_size": 2.8, "mean_absolute_difference_in_changes_between_members_as_percent_of_their_mean_size": 3.1}, "ωB97M-V on a cluster against r²SCAN+rVV10": {"on_each_member's_sign": {"agree": 2, "disagree": 0}, "on_each_pair's_order": {"agree": 1, "disagree": 0}, "mean_difference": 0.375, "mean_absolute_difference_as_percent_of_the_mean_size": 11.9, "mean_absolute_difference_in_changes_between_members_as_percent_of_their_mean_size": 4.7}}}, {"quantity": "the largest rise on the whole way from the reactants to the products, any desorption included, in eV", "methods_and_checks": ["Plane-wave PAW DFT on slabs in VASP 6.6.1, with no zero-point terms. A learned potential proposed the structures, r²SCAN+rVV10 converged them, and any other method is a single point on those. Where 17 saddles from the same search were set against experiments, mostly for small molecules on silicon and metals, r²SCAN+rVV10's energy from the gas was off by 0.38 eV on average (70% of their mean size), and too low in 16. Against seven measured activation energies of eliminations from silanes, halodisilanes and germanes in the gas, r²SCAN+rVV10 with zero-point terms was off by 0.18 eV on average (8%), and missed our mark on the changes between like reactions (0.28 eV off, or about 100% of their mean size). On those molecules ωB97M-V (7%) and CCSD(T) (5%) met our marks. The highest step of one atom's removal didn't predict the measured activation energies of eight whole etches of Si and SiO₂, and missed our mark. Three of those, all by halogens or their atoms, had a stage for which no path to a stable product was found, and the other five were off by 0.8 eV on average (about 80%). These checks, and any counts of repeated searches, are from calculations in our DFT code, another code. The quickest 26 of 28 steps that were searched afresh in both codes had the same sort of outcome, though in one a search found only a part of the path. Their r²SCAN+rVV10 barriers and other energies differed by a mean 0.018 eV (under 2%), and by at most 0.05 eV but for two reaction energies (0.13 and 0.28 eV), whose searches probably found different products. The other 2 weren't compared. RPBE has no dispersion term, so can put a state that dispersion binds, as it does a large adsorbed molecule, far too high. The methods' agreement is therefore also counted without it. A value “on a cluster” is a hybrid's on the slab, corrected to the named method on a cluster that is cut from it, and so isn't independent of that hybrid's."], "members": [{"member": "HCl", "note": "Its own record lists a doubt. Its saddle is very loose, or another motion's.", "r²SCAN+rVV10": 2.84, "CCSD(T) on a cluster": 3.51, "HSE06-D3(BJ)": 3.12, "rev-vdW-DF2": 2.66, "RPBE": 2.78, "ωB97M-V on a cluster": 3.23}, {"member": "HF", "r²SCAN+rVV10": 3.48, "CCSD(T) on a cluster": 4.14, "HSE06-D3(BJ)": 3.84, "rev-vdW-DF2": 3.25, "RPBE": 3.44, "ωB97M-V on a cluster": 3.84}], "agreement": {"margin": 0.03, "all methods but CCSD(T) on a cluster and RPBE and ωB97M-V on a cluster": {"on_each_member's_sign": {"agree": 2, "disagree": 0}, "on_each_pair's_order": {"agree": 1, "disagree": 0}}, "all methods": {"on_each_member's_sign": {"agree": 2, "disagree": 0}, "on_each_pair's_order": {"agree": 1, "disagree": 0}}, "HSE06-D3(BJ) against r²SCAN+rVV10": {"on_each_member's_sign": {"agree": 2, "disagree": 0}, "on_each_pair's_order": {"agree": 1, "disagree": 0}, "mean_difference": 0.32, "mean_absolute_difference_as_percent_of_the_mean_size": 10.1, "mean_absolute_difference_in_changes_between_members_as_percent_of_their_mean_size": 12.5}, "rev-vdW-DF2 against r²SCAN+rVV10": {"on_each_member's_sign": {"agree": 2, "disagree": 0}, "on_each_pair's_order": {"agree": 1, "disagree": 0}, "mean_difference": -0.205, "mean_absolute_difference_as_percent_of_the_mean_size": 6.5, "mean_absolute_difference_in_changes_between_members_as_percent_of_their_mean_size": 7.8}, "CCSD(T) on a cluster against r²SCAN+rVV10": {"on_each_member's_sign": {"agree": 2, "disagree": 0}, "on_each_pair's_order": {"agree": 1, "disagree": 0}, "mean_difference": 0.665, "mean_absolute_difference_as_percent_of_the_mean_size": 21.0, "mean_absolute_difference_in_changes_between_members_as_percent_of_their_mean_size": 1.6}, "RPBE against r²SCAN+rVV10": {"on_each_member's_sign": {"agree": 2, "disagree": 0}, "on_each_pair's_order": {"agree": 1, "disagree": 0}, "mean_difference": -0.05, "mean_absolute_difference_as_percent_of_the_mean_size": 1.6, "mean_absolute_difference_in_changes_between_members_as_percent_of_their_mean_size": 3.1}, "ωB97M-V on a cluster against r²SCAN+rVV10": {"on_each_member's_sign": {"agree": 2, "disagree": 0}, "on_each_pair's_order": {"agree": 1, "disagree": 0}, "mean_difference": 0.375, "mean_absolute_difference_as_percent_of_the_mean_size": 11.9, "mean_absolute_difference_in_changes_between_members_as_percent_of_their_mean_size": 4.7}}}, {"quantity": "the saddle's energy from the gas, in eV", "methods_and_checks": ["Plane-wave PAW DFT on slabs in VASP 6.6.1, with no zero-point terms. A learned potential proposed the structures, r²SCAN+rVV10 converged them, and any other method is a single point on those. Where 17 saddles from the same search were set against experiments, mostly for small molecules on silicon and metals, r²SCAN+rVV10's energy from the gas was off by 0.38 eV on average (70% of their mean size), and too low in 16. Against seven measured activation energies of eliminations from silanes, halodisilanes and germanes in the gas, r²SCAN+rVV10 with zero-point terms was off by 0.18 eV on average (8%), and missed our mark on the changes between like reactions (0.28 eV off, or about 100% of their mean size). On those molecules ωB97M-V (7%) and CCSD(T) (5%) met our marks. The highest step of one atom's removal didn't predict the measured activation energies of eight whole etches of Si and SiO₂, and missed our mark. Three of those, all by halogens or their atoms, had a stage for which no path to a stable product was found, and the other five were off by 0.8 eV on average (about 80%). These checks, and any counts of repeated searches, are from calculations in our DFT code, another code. The quickest 26 of 28 steps that were searched afresh in both codes had the same sort of outcome, though in one a search found only a part of the path. Their r²SCAN+rVV10 barriers and other energies differed by a mean 0.018 eV (under 2%), and by at most 0.05 eV but for two reaction energies (0.13 and 0.28 eV), whose searches probably found different products. The other 2 weren't compared. RPBE has no dispersion term, so can put a state that dispersion binds, as it does a large adsorbed molecule, far too high. The methods' agreement is therefore also counted without it. A value “on a cluster” is a hybrid's on the slab, corrected to the named method on a cluster that is cut from it, and so isn't independent of that hybrid's."], "members": [{"member": "HCl", "note": "Its own record lists a doubt. Its saddle is very loose, or another motion's.", "r²SCAN+rVV10": 2.69, "CCSD(T) on a cluster": 3.37, "HSE06-D3(BJ)": 2.96, "rev-vdW-DF2": 2.53, "RPBE": 2.78, "ωB97M-V on a cluster": 3.09}, {"member": "HF", "r²SCAN+rVV10": 3.35, "CCSD(T) on a cluster": 4.06, "HSE06-D3(BJ)": 3.74, "rev-vdW-DF2": 3.15, "RPBE": 3.44, "ωB97M-V on a cluster": 3.75}], "agreement": {"margin": 0.03, "all methods but CCSD(T) on a cluster and RPBE and ωB97M-V on a cluster": {"on_each_member's_sign": {"agree": 2, "disagree": 0}, "on_each_pair's_order": {"agree": 1, "disagree": 0}}, "all methods": {"on_each_member's_sign": {"agree": 2, "disagree": 0}, "on_each_pair's_order": {"agree": 1, "disagree": 0}}, "HSE06-D3(BJ) against r²SCAN+rVV10": {"on_each_member's_sign": {"agree": 2, "disagree": 0}, "on_each_pair's_order": {"agree": 1, "disagree": 0}, "mean_difference": 0.33, "mean_absolute_difference_as_percent_of_the_mean_size": 10.9, "mean_absolute_difference_in_changes_between_members_as_percent_of_their_mean_size": 18.2}, "rev-vdW-DF2 against r²SCAN+rVV10": {"on_each_member's_sign": {"agree": 2, "disagree": 0}, "on_each_pair's_order": {"agree": 1, "disagree": 0}, "mean_difference": -0.18, "mean_absolute_difference_as_percent_of_the_mean_size": 6.0, "mean_absolute_difference_in_changes_between_members_as_percent_of_their_mean_size": 6.1}, "CCSD(T) on a cluster against r²SCAN+rVV10": {"on_each_member's_sign": {"agree": 2, "disagree": 0}, "on_each_pair's_order": {"agree": 1, "disagree": 0}, "mean_difference": 0.695, "mean_absolute_difference_as_percent_of_the_mean_size": 23.0, "mean_absolute_difference_in_changes_between_members_as_percent_of_their_mean_size": 4.5}, "RPBE against r²SCAN+rVV10": {"on_each_member's_sign": {"agree": 2, "disagree": 0}, "on_each_pair's_order": {"agree": 1, "disagree": 0}, "mean_difference": 0.09, "mean_absolute_difference_as_percent_of_the_mean_size": 3.0, "mean_absolute_difference_in_changes_between_members_as_percent_of_their_mean_size": 0.0}, "ωB97M-V on a cluster against r²SCAN+rVV10": {"on_each_member's_sign": {"agree": 2, "disagree": 0}, "on_each_pair's_order": {"agree": 1, "disagree": 0}, "mean_difference": 0.4, "mean_absolute_difference_as_percent_of_the_mean_size": 13.2, "mean_absolute_difference_in_changes_between_members_as_percent_of_their_mean_size": 0.0}}}, {"quantity": "the adsorption energy, in eV", "methods_and_checks": ["Plane-wave PAW DFT on slabs in VASP 6.6.1, with no zero-point terms. A learned potential proposed the structures, r²SCAN+rVV10 converged them, and any other method is a single point on those. Where 17 saddles from the same search were set against experiments, mostly for small molecules on silicon and metals, r²SCAN+rVV10's energy from the gas was off by 0.38 eV on average (70% of their mean size), and too low in 16. Against seven measured activation energies of eliminations from silanes, halodisilanes and germanes in the gas, r²SCAN+rVV10 with zero-point terms was off by 0.18 eV on average (8%), and missed our mark on the changes between like reactions (0.28 eV off, or about 100% of their mean size). On those molecules ωB97M-V (7%) and CCSD(T) (5%) met our marks. The highest step of one atom's removal didn't predict the measured activation energies of eight whole etches of Si and SiO₂, and missed our mark. Three of those, all by halogens or their atoms, had a stage for which no path to a stable product was found, and the other five were off by 0.8 eV on average (about 80%). These checks, and any counts of repeated searches, are from calculations in our DFT code, another code. The quickest 26 of 28 steps that were searched afresh in both codes had the same sort of outcome, though in one a search found only a part of the path. Their r²SCAN+rVV10 barriers and other energies differed by a mean 0.018 eV (under 2%), and by at most 0.05 eV but for two reaction energies (0.13 and 0.28 eV), whose searches probably found different products. The other 2 weren't compared. RPBE has no dispersion term, so can put a state that dispersion binds, as it does a large adsorbed molecule, far too high. The methods' agreement is therefore also counted without it. A value “on a cluster” is a hybrid's on the slab, corrected to the named method on a cluster that is cut from it, and so isn't independent of that hybrid's."], "members": [{"member": "HCl", "note": "Its own record lists a doubt.", "r²SCAN+rVV10": -0.15, "CCSD(T) on a cluster": -0.14, "HSE06-D3(BJ)": -0.16, "rev-vdW-DF2": -0.13, "RPBE": 0.04, "ωB97M-V on a cluster": -0.14}, {"member": "HF", "r²SCAN+rVV10": -0.13, "CCSD(T) on a cluster": -0.09, "HSE06-D3(BJ)": -0.1, "rev-vdW-DF2": -0.1, "RPBE": 0.04, "ωB97M-V on a cluster": -0.09}], "agreement": {"margin": 0.03, "all methods but CCSD(T) on a cluster and RPBE and ωB97M-V on a cluster": {"on_each_member's_sign": {"agree": 2, "disagree": 0}, "on_each_pair's_order": {"agree": 0, "disagree": 0, "too_close_to_tell": 1}}, "all methods": {"on_each_member's_sign": {"agree": 0, "disagree": 2}, "on_each_pair's_order": {"agree": 0, "disagree": 0, "too_close_to_tell": 1}}, "HSE06-D3(BJ) against r²SCAN+rVV10": {"on_each_member's_sign": {"agree": 2, "disagree": 0}, "on_each_pair's_order": {"agree": 0, "disagree": 0, "too_close_to_tell": 1}, "mean_difference": 0.01, "mean_absolute_difference_as_percent_of_the_mean_size": 14.3, "mean_absolute_difference_in_changes_between_members_as_percent_of_their_mean_size": null}, "rev-vdW-DF2 against r²SCAN+rVV10": {"on_each_member's_sign": {"agree": 2, "disagree": 0}, "on_each_pair's_order": {"agree": 0, "disagree": 0, "too_close_to_tell": 1}, "mean_difference": 0.025, "mean_absolute_difference_as_percent_of_the_mean_size": 17.9, "mean_absolute_difference_in_changes_between_members_as_percent_of_their_mean_size": null}, "CCSD(T) on a cluster against r²SCAN+rVV10": {"on_each_member's_sign": {"agree": 2, "disagree": 0}, "on_each_pair's_order": {"agree": 0, "disagree": 0, "too_close_to_tell": 1}, "mean_difference": 0.025, "mean_absolute_difference_as_percent_of_the_mean_size": 17.9, "mean_absolute_difference_in_changes_between_members_as_percent_of_their_mean_size": null}, "RPBE against r²SCAN+rVV10": {"on_each_member's_sign": {"agree": 0, "disagree": 2}, "on_each_pair's_order": {"agree": 0, "disagree": 0, "too_close_to_tell": 1}, "mean_difference": 0.18, "mean_absolute_difference_as_percent_of_the_mean_size": 128.6, "mean_absolute_difference_in_changes_between_members_as_percent_of_their_mean_size": null}, "ωB97M-V on a cluster against r²SCAN+rVV10": {"on_each_member's_sign": {"agree": 2, "disagree": 0}, "on_each_pair's_order": {"agree": 0, "disagree": 0, "too_close_to_tell": 1}, "mean_difference": 0.025, "mean_absolute_difference_as_percent_of_the_mean_size": 17.9, "mean_absolute_difference_in_changes_between_members_as_percent_of_their_mean_size": null}}}, {"quantity": "the reaction energy, in eV", "methods_and_checks": ["Plane-wave PAW DFT on slabs in VASP 6.6.1, with no zero-point terms. A learned potential proposed the structures, r²SCAN+rVV10 converged them, and any other method is a single point on those. Where 17 saddles from the same search were set against experiments, mostly for small molecules on silicon and metals, r²SCAN+rVV10's energy from the gas was off by 0.38 eV on average (70% of their mean size), and too low in 16. Against seven measured activation energies of eliminations from silanes, halodisilanes and germanes in the gas, r²SCAN+rVV10 with zero-point terms was off by 0.18 eV on average (8%), and missed our mark on the changes between like reactions (0.28 eV off, or about 100% of their mean size). On those molecules ωB97M-V (7%) and CCSD(T) (5%) met our marks. The highest step of one atom's removal didn't predict the measured activation energies of eight whole etches of Si and SiO₂, and missed our mark. Three of those, all by halogens or their atoms, had a stage for which no path to a stable product was found, and the other five were off by 0.8 eV on average (about 80%). These checks, and any counts of repeated searches, are from calculations in our DFT code, another code. The quickest 26 of 28 steps that were searched afresh in both codes had the same sort of outcome, though in one a search found only a part of the path. Their r²SCAN+rVV10 barriers and other energies differed by a mean 0.018 eV (under 2%), and by at most 0.05 eV but for two reaction energies (0.13 and 0.28 eV), whose searches probably found different products. The other 2 weren't compared. RPBE has no dispersion term, so can put a state that dispersion binds, as it does a large adsorbed molecule, far too high. The methods' agreement is therefore also counted without it. A value “on a cluster” is a hybrid's on the slab, corrected to the named method on a cluster that is cut from it, and so isn't independent of that hybrid's."], "members": [{"member": "HCl", "note": "Its own record lists a doubt.", "r²SCAN+rVV10": 0.6, "CCSD(T) on a cluster": 0.65, "HSE06-D3(BJ)": 0.68, "rev-vdW-DF2": 0.52, "RPBE": 0.99, "ωB97M-V on a cluster": 0.65}, {"member": "HF", "r²SCAN+rVV10": 0.61, "CCSD(T) on a cluster": 0.81, "HSE06-D3(BJ)": 0.82, "rev-vdW-DF2": 0.61, "RPBE": 0.84, "ωB97M-V on a cluster": 0.74}], "agreement": {"margin": 0.03, "all methods but CCSD(T) on a cluster and RPBE and ωB97M-V on a cluster": {"on_each_member's_sign": {"agree": 2, "disagree": 0}, "on_each_pair's_order": {"agree": 0, "disagree": 0, "too_close_to_tell": 1}}, "all methods": {"on_each_member's_sign": {"agree": 2, "disagree": 0}, "on_each_pair's_order": {"agree": 0, "disagree": 1}}, "HSE06-D3(BJ) against r²SCAN+rVV10": {"on_each_member's_sign": {"agree": 2, "disagree": 0}, "on_each_pair's_order": {"agree": 0, "disagree": 0, "too_close_to_tell": 1}, "mean_difference": 0.145, "mean_absolute_difference_as_percent_of_the_mean_size": 24.0, "mean_absolute_difference_in_changes_between_members_as_percent_of_their_mean_size": null}, "rev-vdW-DF2 against r²SCAN+rVV10": {"on_each_member's_sign": {"agree": 2, "disagree": 0}, "on_each_pair's_order": {"agree": 0, "disagree": 0, "too_close_to_tell": 1}, "mean_difference": -0.04, "mean_absolute_difference_as_percent_of_the_mean_size": 6.6, "mean_absolute_difference_in_changes_between_members_as_percent_of_their_mean_size": null}, "CCSD(T) on a cluster against r²SCAN+rVV10": {"on_each_member's_sign": {"agree": 2, "disagree": 0}, "on_each_pair's_order": {"agree": 0, "disagree": 0, "too_close_to_tell": 1}, "mean_difference": 0.125, "mean_absolute_difference_as_percent_of_the_mean_size": 20.7, "mean_absolute_difference_in_changes_between_members_as_percent_of_their_mean_size": null}, "RPBE against r²SCAN+rVV10": {"on_each_member's_sign": {"agree": 2, "disagree": 0}, "on_each_pair's_order": {"agree": 0, "disagree": 0, "too_close_to_tell": 1}, "mean_difference": 0.31, "mean_absolute_difference_as_percent_of_the_mean_size": 51.2, "mean_absolute_difference_in_changes_between_members_as_percent_of_their_mean_size": null}, "ωB97M-V on a cluster against r²SCAN+rVV10": {"on_each_member's_sign": {"agree": 2, "disagree": 0}, "on_each_pair's_order": {"agree": 0, "disagree": 0, "too_close_to_tell": 1}, "mean_difference": 0.09, "mean_absolute_difference_as_percent_of_the_mean_size": 14.9, "mean_absolute_difference_in_changes_between_members_as_percent_of_their_mean_size": null}}}]}